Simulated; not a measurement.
{"what": "Modifying a surface, as before an etch: added F, on a rearranged form of bare C54-TiSi₂(001)", "coverage": "1 F atom in the cell, which is 0.6 per nm², or 1/8 for each (1×1) cell of the unreconstructed face", "series": "The coverage changes, through 1, 6, 8, 12, 18, 24, 36 and 48 in the cell.", "method": "Plane-wave PAW DFT in our DFT code, with a smooth cutoff centred on 570 eV, a Γ-centred 3×3 mesh, a dipole correction, and Gaussian smearing of 0.2 eV, extrapolated to zero. Slabs and gases were relaxed in r²SCAN+rVV10. RPBE and rev-vdW-DF2 are single points on the r²SCAN+rVV10 structures and lattice, and of those only rev-vdW-DF2 has dispersion. The cell keeps the untreated lattice, so a modified layer can be strained. Energies have no zero-point, thermal or spin–orbit terms, and none is a barrier. Each slab's energy had a search for lower electronic states, spin-polarised ones included. Each gas is the lowest of a few shapes, in each functional's own lowest spin, which needn't be the measured ground state.", "starting_surface": "Ti₃₂Si₆₄, over 156.7 Å². The slab was cut from the bulk crystal, with 4 atomic layers. The lowest 2 are held at the bulk's places. This four-layer slab takes a slight (2×1) distortion, which is calculated and not a measured one. All that, and any count in its name, describes the surface as it was first made. A further search with nothing added, on learned potentials and then in DFT, found a rearranged form, which is the start here. Its energy against the first, in eV a cell, is -1.05 in r²SCAN+rVV10, -0.67 in RPBE and -0.69 in rev-vdW-DF2. Back bonds broken: 12 Si–Ti and 5 Si–Si. New ones: 1 Ti–Ti, 6 Si–Si and 7 Si–Ti. Atoms other than H, N, O, S and halogens that lie over 1.2 Å from the first places that they best match: 5 Si (up to 3.8 Å; 1 lifted, by up to 1.5) and 2 Ti (up to 3.9 Å). Its top, from which heights count, lies 1.5 Å above the first form's. A real surface needn't have this form.", "search": "Basin hopping with short anneals, on the learned potentials PET-MAD-XS and PET-MAD-S (1.6), which have no spin, tried 4,764 structures, with the added atoms on the surface, in its bonds and beneath it. The lowest from a search that began on the surface as it was first made was a start and a candidate too. The lowest structures at a neighbouring coverage (after a further search) and with other added elements were also tried here, first on a learned potential. The surface's own atoms could move, but none was added or lost. A structure didn't count if a molecule had come off, if two like added atoms had bonded, if one lay among the held atoms, or if it stood over 6 Å above the starting top. DFT calculated 17 of them and relaxed 2, with PET-MAD-S choosing the optimiser's steps. DFT ranked them without spin, apart from the few that had a search for lower states. The lowest in this cell needn't be the real surface's form, nor one that it can reach.", "known_errors": "This surface's values haven't been checked against measurements. On elemental metals, r²SCAN+rVV10 overbound 14 measured adatoms by a mean 12% of their bonds (0.41 eV), and RPBE erred by 5%. Against nine measured enthalpies of reactions among main-group gases, the bare electronic energies were off by a mean 2% (0.16 eV) in r²SCAN+rVV10, 8% in RPBE, 5% in rev-vdW-DF2 and 2% in HSE06. Against four of tungsten's fluorides, which also lack spin–orbit coupling, r²SCAN+rVV10 overbound by a mean 7% (0.9 eV). Removal energies haven't been checked against measurements, and aren't etch rates. They can jump by several eV between coverages, with how well the hole heals. Of about 1,600 whose remaining atoms another calculation also reached, a fifth were over 10% lower with the rest in its lowest known form. RPBE's removal energies can be far below the others'. In one test each on Si, TiN and HfO₂, relaxing the slabs in RPBE at its own volume raised them by 1, 5 and 19% (up to 0.65 eV), which closed under a fifth of that difference. A second search, twice as hard and from another seed, ended over 0.05 eV a cell above or below the first in 3 of 78 plain overlayers, and in 33 of 76 rebuilt layers. Those 33 differed by a median 3% of the mean reaction energy (0.04 eV), and four by over 10%. On the same structures and one k-point, VASP differed from our DFT code by a mean 0.7% in both 173 reaction energies (0.01 eV) and 100 removal energies (0.03 eV). Lower structures can still have been missed. A rebuilt layer's shift of levels depends on the structure that its search ended in, which all the methods share. In 76 such layers a second search moved it by a mean 22% (0.24 eV) in r²SCAN+rVV10, and by up to 2 eV, with a change of sign. It moved 78 plain overlayers' shifts by a mean 4%, and seven of those by 0.05 to 0.5 eV.", "lowest_structure_in_r²SCAN+rVV10": "Back bonds broken in the cell: 5. Added atoms that lie beneath a neighbour: 0. Atoms other than H, N, O, S and halogens that lie over 1.2 Å from the starting places that they best match: 1 Si (up to 2.1 Å). New bonds among the surface's own atoms: 2 Si–Si.", "reaction_energies_eV (negative is downhill)": [{"reaction": "1/2 F₂(g) → F(surface)", "mean_from_the_starting_surface": {"r²SCAN+rVV10": -4.77, "RPBE": -3.94, "rev-vdW-DF2": -4.41}, "methods_on_its_sign": "they agree"}, {"reaction": "F(g) → F(surface)", "mean_from_the_starting_surface": {"r²SCAN+rVV10": -5.64, "RPBE": -4.92, "rev-vdW-DF2": -5.58}, "methods_on_its_sign": "they agree"}, {"reaction": "HF(g) → F(surface) + 1/2 H₂(g)", "mean_from_the_starting_surface": {"r²SCAN+rVV10": -1.96, "RPBE": -1.24, "rev-vdW-DF2": -1.7}, "methods_on_its_sign": "they agree"}], "taking_off_an_atom": {"about": "The energy to take one atom of the surface into the gas, alone or with ligands from within 5 Å. PET-MAD-S ranked up to 12 unlike atoms that have enough within that reach, mostly with only their own and the nearest others, and DFT relaxed what the easiest of those left behind. That had no further search, so each value is an upper bound on its reaction's energy in this cell. A lone atom was taken from a modified site. Bonds and moves are net changes, since a like atom can drop into the hole. Only these products were tried.", "from_this_surface": [{"leaves_as": "Ti(g)", "its_unpaired_electrons_in_r²SCAN+rVV10": 4, "energy_eV": {"r²SCAN+rVV10": 6.91, "RPBE": 6.45, "rev-vdW-DF2": 7.19}, "methods_on_the_sign": "they agree", "bonds_cut": {"Ti–Ti": 1, "Si–Ti": 3, "Ti–F": 1}, "atoms_tried": 2, "largest_move_of_the_rest_Å": 0.97}], "from_the_starting_surface": [{"leaves_as": "Ti(g)", "its_unpaired_electrons_in_r²SCAN+rVV10": 4, "energy_eV": {"r²SCAN+rVV10": 6.74, "RPBE": 6.46, "rev-vdW-DF2": 7.1}, "methods_on_the_sign": "they agree", "bonds_cut": {"Ti–Ti": 1, "Si–Ti": 6}, "atoms_tried": 8, "largest_move_of_the_rest_Å": 0.59}]}, "the_modified_layer": {"about": "All in r²SCAN+rVV10, as means over each group. For the surface's own atoms, two numbers are the values before and after the modification. Bonds are judged by distance. A back bond joins two of the starting surface's atoms, other than H and terminal groups, and counts as broken once it's 25% longer or another atom has gone into it. ICOHP (more negative for a stronger covalent bond, and not a bond energy) and the bond order ICOBI come from our DFT code's own, still provisional projection, and compare only between bonds of the same elements. Bader's charges are left out where their basins are in doubt. Löwdin's depend on the projection, and show only trends.", "added_atoms": [{"atoms": "1 F, bonded to 2 Ti", "height_over_those_Å": 1.02, "Bader_charge_e": -0.78, "Löwdin_charge_e": -0.49, "F–Ti": {"length_Å": 2.007, "ICOHP_eV": -3.2, "ICOBI": 0.37}}], "lowest_and_highest_added_atom_over_the_starting_top_Å": [-0.58, -0.58], "mean_distance_to_the_nearest_like_added_atom_Å": {"F": 12.55}, "the_surface's_atoms": [{"atoms": "2 Ti, bonded to 1 F of the added atoms", "rise_Å": 0.02, "Bader_charge_e": [1.18, 1.32], "change_of_Löwdin_charge_e": 0.15, "back_bonds_an_atom": {"before": 7.0, "kept": 6.0, "broken": 1.0}, "kept_back_bonds": {"to": "Si, Ti", "length_Å": [2.643, 2.697], "ICOHP_eV": [-1.9, -1.86], "ICOBI": [0.436, 0.433]}}], "broken_back_bonds_in_the_cell": 5}, "levels_eV": {"work_function_before_and_after": {"r²SCAN+rVV10": [4.5, 4.54], "RPBE": [4.3, 4.34], "rev-vdW-DF2": [4.58, 4.62]}, "its_change": {"r²SCAN+rVV10": 0.04, "RPBE": 0.05, "rev-vdW-DF2": 0.04}}, "other_structures": {"others_that_r²SCAN+rVV10_relaxed_to_within_0.01_to_0.2_eV_a_cell": 1, "some_with_other_sites_or_bonds (which needn't be the next lowest)": [{"r²SCAN+rVV10_energy_above_this_one_eV_a_cell": 0.2, "added_atoms": "1 F bonded to 2 Ti. Broken bonds of the surface's own: 0."}]}, "structure": {"about": "Relaxed in r²SCAN+rVV10, in Cartesian Å, and without its 48 deepest atoms.", "cell": [[12.547, 0.0, 0.0], [-1.763, 12.492, 0.0], [0.0, 0.0, 26.0]], "added": ["F 8.72 1.12 9.40"], "others": ["Si 4.18 10.18 10.00", "Si 0.00 11.56 9.21", "Si 7.42 4.15 9.18", "Si 7.72 10.04 9.08", "Si -0.52 5.53 9.01", "Ti 2.46 11.62 8.51", "Si 6.63 6.17 8.48", "Si 0.42 9.42 8.45", "Ti 5.70 8.58 8.44", "Ti 10.27 10.11 8.44", "Si 8.52 7.96 8.44", "Ti 4.96 4.02 8.41", "Ti 9.43 5.51 8.40", "Si 11.16 7.63 8.40", "Ti 7.08 1.76 8.38", "Si 2.99 9.06 8.38", "Ti 8.13 12.39 8.36", "Ti 1.37 7.01 8.33", "Si 2.26 4.61 8.32", "Si 4.05 6.43 8.31", "Si 5.40 11.21 8.28", "Si 4.44 1.59 8.23", "Si 12.45 0.13 8.19", "Si 11.17 3.58 7.98", "Ti 7.18 4.67 6.38", "Ti -0.07 10.97 6.38", "Ti 2.82 3.09 6.34", "Ti 8.07 9.42 6.34", "Si 3.43 0.47 6.33", "Ti 11.67 6.20 6.32", "Si 2.71 10.40 6.29", "Si 5.52 2.61 6.29", "Ti 6.19 0.04 6.29", "Ti 10.83 1.57 6.28", "Si 6.32 7.29 6.28", "Si 0.23 3.48 6.28", "Si 9.76 11.44 6.28", "Si 1.00 1.12 6.27", "Si 8.91 6.83 6.27", "Si 10.77 8.82 6.27", "Si 5.33 9.90 6.27", "Si 4.48 5.22 6.25", "Si 0.85 8.36 6.25", "Si 1.80 5.70 6.24", "Ti 3.59 7.82 6.24", "Si 9.75 4.24 6.22", "Si 8.10 2.06 6.21", "Si 7.16 12.01 6.18"]}, "run_times": ["r²SCAN+rVV10 relaxation of the starting surface in our DFT code, with other functionals' single points, 2 runs (96 atoms): 1,681 to 2,673 s each on 16 vCPUs (AMD EPYC, Intel Xeon).", "r²SCAN+rVV10 relaxations of a gas in our DFT code, with other functionals' single points, 5 runs (1 to 2 atoms): 29 to 1,851 s each on 8 vCPUs (AMD EPYC).", "r²SCAN+rVV10 relaxations with the treatment undone, in our DFT code (96 atoms): 142 s on 32 vCPUs (AMD EPYC).", "r²SCAN+rVV10 relaxations of the surfaces that products leave behind, in our DFT code, with other functionals' single points, 2 runs (95 to 96 atoms): 1,429 to 4,772 s each on 32 vCPUs (Intel Xeon).", "basin hopping on the learned potentials PET-MAD-XS and PET-MAD-S (1.6), 3 runs (97 atoms): 639 to 1,723 s each on 16 vCPUs (AMD EPYC, Intel Xeon).", "r²SCAN+rVV10 relaxations of a coverage's candidates in our DFT code, with other functionals' single points (97 atoms): 3,485 s on 32 vCPUs (Intel Xeon).", "relaxations with a learned potential, and not DFT (97 atoms): 1 s on one shared H100."]}